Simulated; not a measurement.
{"formula": "Cs2KCo(CN)6", "space_group": "P2_1/c", "property": "relaxed structure and formation energy", "method": {"name": "r²SCAN", "program": "dft", "known_error": "On compounds other than oxides and halides in our tests, it missed measured formation enthalpies by 0.06 eV per atom and volumes by 1.6% on average. Its competing phases and elements may have used one too. Put on one zero, their energies agreed within 0.13 meV per atom in nine of ten, but about one magnetic run in fifty ended in another state."}, "notes": ["The hull is built from a list of measured and predicted phases of these elements, in the same method. Most of those were relaxed by a learned potential and then loosely by DFT, which in a few left the potential's cell as it was.", "In our tests the cohesive energies of 22 transition metals missed by 0.4 eV per atom on average, and a compound carries its elements' errors in proportion.", "A label such as C1 counts that element's sites, in the structure's order.", "Our list of phases has no other structure of this formula, so none was compared.", "The gap in r²SCAN is typically 20 to 30% too narrow, by our tests.", "r²SCAN puts the magnetic metals Cr, Fe and Co too low in energy beside many of their compounds, so this crystal's energy above the hull may be too high."], "structure": {"cell": {"a": 7.655, "b": 8.116, "c": 13.365, "beta": 124.32}, "sites": [["Cs", "4e", 0.2251, 0.0698, 0.7482], ["K", "2a", 0, 0, 0], ["Co", "2d", 0.5, 0, 0.5], ["C", "4e", 0.2693, 0.1263, 0.4686], ["C", "4e", 0.3362, 0.6918, 0.9597], ["C", "4e", 0.4099, 0.0225, 0.3382], ["N", "4e", 0.1236, 0.2035, 0.4469], ["N", "4e", 0.2325, 0.6903, 0.4335], ["N", "4e", 0.355, 0.0398, 0.2381]], "relaxed_in": "r²SCAN", "before_relaxation": {"source": "a calculated one from the Materials Project", "space_group": "P2_1/c", "cell": {"a": 7.743, "b": 8.165, "c": 13.61, "beta": 124.46}, "sites": [["Cs", "4e", 0.2306, 0.0652, 0.7497], ["K", "2a", 0, 0, 0], ["Co", "2d", 0.5, 0, 0.5], ["C", "4e", 0.2701, 0.1235, 0.4698], ["C", "4e", 0.3414, 0.6928, 0.9621], ["C", "4e", 0.4073, 0.0208, 0.34], ["N", "4e", 0.1242, 0.1996, 0.4494], ["N", "4e", 0.241, 0.687, 0.4375], ["N", "4e", 0.3505, 0.0365, 0.24]]}}, "values": {"formation_energy_eV_per_atom": -0.254, "energy_above_hull_meV_per_atom": 25, "cohesive_energy_eV_per_atom": 5.34, "band_gap_eV": 4.89, "gap_is_direct": true, "least_direct_gap_eV": 4.89, "density_g_per_cm3": 2.52, "volume_Å3_per_atom": 21.43, "magnetic_order": "none", "dimensions_of_bonding": 3, "is_polar": false, "nearest_neighbours_Å": {"C–N": 1.16, "Co–C": 1.87, "K–N": 2.8, "Cs–N": 3.23}, "neighbours": {"Cs": "7 N at 3.23 to 3.80 Å [1 more N at 4.05 Å]", "K": "6 N (2 at 2.80, 2 at 2.82 and 2 at 2.85 Å) [KN₆ octahedron, angles 87 to 93°]", "Co": "6 C (4 at 1.87 and 2 at 1.88 Å) [CoC₆ octahedron]", "C1, C2 and C3": "1 N at 1.16 Å and 1 Co at 1.87 to 1.88 Å (N–C–Co 179°)", "N1": "1 C at 1.16 Å, 1 K at 2.82 Å and 3 Cs (1 at 3.32, 1 at 3.66 and 1 at 3.80 Å)", "N2 and N3": "1 C at 1.16 Å, 1 K at 2.80 to 2.85 Å and 2 Cs at 3.23 to 3.52 Å"}, "shortest_distances_of_other_pairs_Å": {"Cs–C": 3.53}, "lowest_mixture_of_other_formulas": [{"formula": "CsC2N3", "space_group": "P1", "share_of_atoms": 0.562, "formation_energy_eV_per_atom": -0.25, "structure_is_from": "our own calculations"}, {"formula": "K2CN2", "space_group": "C2/m", "share_of_atoms": 0.156, "formation_energy_eV_per_atom": -0.598, "structure_is_from": "the Materials Project"}, {"formula": "C", "share_of_atoms": 0.141}, {"formula": "Cs2CN2", "space_group": "C2/m", "share_of_atoms": 0.078, "formation_energy_eV_per_atom": -0.566, "structure_is_from": "the Materials Project"}, {"formula": "Co", "share_of_atoms": 0.062}], "energy_above_that_mixture_meV_per_atom": 25}, "notes_on_the_results": {"notes": ["DFT reaches this structure both by itself and after a learned potential has taken the relaxation's first steps. No distortion of lower symmetry was looked for, except any that an order of spins or orbitals brings, so the crystal may be unstable against one.", "The formation energy is relative to bcc Cs, bcc K, ferromagnetic fcc Co (lower in r²SCAN than its usual form), graphite and N₂ molecules.", "The relaxed crystal is itself among the listed phases, one from the Materials Project, and the Materials Project or the COD lists a sample in its space group.", "No moments survive from a start with parallel spins.", "The band gap is direct, at the zone-boundary point k = (0.5, 0.5, −0.5). Here k is in the reciprocal axes of the conventional cell."]}, "run_times": {"relaxation_and_ground_state": ["The learned potential PET-OMat, first guess at the structure, which DFT may not use (32 atoms): 10 s on 4 vCPUs (AMD EPYC).", "r²SCAN single point, 5 runs (32 atoms): from 12 s (18 k-points, spin-polarised) to 17 s (60 k-points) on 16 vCPUs (AMD EPYC), summing to 74 s.", "r²SCAN relaxation, 2 runs (32 atoms, 5 steps): 14 s (8 k-points) and 19 s (18 k-points) on 16 vCPUs (AMD EPYC).", "r²SCAN single point with band energies, 2 runs (32 atoms, 18 k-points): 19 s (bands at 46 k-points) and 27 s (bands at 79 k-points) on 16 vCPUs (AMD EPYC).", "Together these used 41 vCPU-minutes."]}}